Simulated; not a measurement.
{"formula": "Ni14CuGa", "space_group": "Amm2", "property": "magnetic ground state among collinear orders", "method": {"name": "r²SCAN", "program": "dft", "known_error": "On metals of V to Ni other than oxides and halides in our tests, it told rightly whether a magnet has a net moment or is an antiferromagnet in 82 of 96, made strong magnets' net moments 14% too large on average, and gave moments to 13 of 22 that have no magnetic order. Its competing phases and elements may have used any of our builds. Put on one zero, their energies agreed within 0.13 meV per atom in nine of ten, but about one magnetic run in fifty ended in another state."}, "notes": ["The moments are spins alone, and a site's is that within a sphere whose radius is about 0.4 of its atom's shortest bond.", "A label such as Ni1 counts that element's sites, in the structure's order.", "Moments that are too large can reverse the polarisation's sign, as they do in iron.", "In our tests r²SCAN made most magnetic metals' net moments too large, a few by over half. A weak moment can be several times too large, and even a large one may not be real."], "caution": "Some of these results are doubtful; see the notes after them.", "structure": {"cell": {"a": 8.111, "b": 4.949, "c": 8.552}, "sites": [["Ni", "2a", 0, 0, 0], ["Ni", "2a", 0, 0, 0.5001], ["Ni", "4c", 0.248, 0, 0.1662], ["Ni", "4c", 0.2486, 0, 0.666], ["Ni", "4d", 0, 0.2499, 0.7494], ["Ni", "4e", 0.5, 0.249, 0.0829], ["Ni", "8f", 0.247, 0.2498, 0.4171], ["Cu", "2b", 0.5, 0, 0.3336], ["Ga", "2b", 0.5, 0, 0.8336]], "relaxed_in": "r²SCAN", "starting_structure": "a calculated one from the Alexandria database"}, "values": {"magnetic_order": "ferromagnetic", "kind_of_order_is_decided_in_this_method": true, "net_moment_μB_per_formula_unit": 8.92, "magnetisation_T": 0.61, "site_moments_μB": {"Ni1": 0.8, "Ni2": 0.8, "Ni3": 0.77, "Ni4": 0.72, "Ni5": 0.79, "Ni6": 0.48, "Ni7": 0.68}, "spin_polarisation_at_fermi_level_percent": -67, "list_of_orders": [{"order": "parallel spins", "energy_meV_per_magnetic_atom": 0}, {"order": "spins opposed in all of the Ni4–Ni4 pairs at 4.08 Å (0.7 μB on only 6/7 of the Ni)", "energy_meV_per_magnetic_atom": 7.5}, {"order": "no moments", "energy_meV_per_magnetic_atom": 81}]}, "ground_state": {"method": "r²SCAN", "program": "dft", "energy_above_hull_meV_per_atom": 39}, "notes_on_the_results": {"notes": ["By their coarse meshes of k-points, the list's energies can be several meV off.", "The polarisation is averaged over about 0.1 eV, and is negative since it favours the minority spin.", "This is the lowest state found from 14 collinear starts. The list's distances and energies, per Ni, are from rougher runs with fewer k-points, on the structure relaxed from parallel spins. With the two compared states relaxed and with the full k-points, the best other state lies 7.3 meV per Ni higher."]}}